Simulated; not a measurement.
{"formula": "SrGa2O4", "space_group": "P2_1/c", "property": "point defect", "of": {"defect": "O vacancy", "site": ["O", "4e", 0.2261, 0.7495, 0.2926]}, "method": {"name": "HSE06 supercell at one k-point, with the atoms held where r²SCAN left them after a search in PBEsol, and corrected for its size", "program": "VASP 6.6.1, with our DFT code for the band gap and the permittivities, and pydefect 0.10.1 for the correction", "known_error": "Seven anion vacancies' levels were 0.5 eV from measured ones on average."}, "notes": ["The remaining notes are on the crystal's structure and ground state.", "The gap in r²SCAN is typically 20 to 30% too narrow, by our tests."], "caution": "Some of these results are doubtful; see the notes after them.", "values": {"host_band_gap_eV": 4.93, "stable_charges": [2, 0], "further_charges_may_be_stable": true, "transition_levels": [{"charges": "+2/0", "above_valence_band_eV": 2.84, "below_conduction_band_eV": 2.1}]}, "structure": {"cell": {"a": 8.387, "b": 8.99, "c": 10.687, "beta": 93.98}, "sites": [["Sr", "4e", 0.0041, 0.2119, 0.3692], ["Sr", "4e", 0.4639, 0.7374, 0.151], ["Ga", "4e", 0.1777, 0.0559, 0.1402], ["Ga", "4e", 0.2201, 0.5645, 0.3697], ["Ga", "4e", 0.2945, 0.1078, 0.6206], ["Ga", "4e", 0.3043, 0.5948, 0.8901], ["O", "4e", 0.0212, 0.0114, 0.8203], ["O", "4e", 0.1524, 0.2439, 0.076], ["O", "4e", 0.2173, 0.5647, 0.0419], ["O", "4e", 0.2261, 0.7495, 0.2926], ["O", "4e", 0.2594, 0.5859, 0.5395], ["O", "4e", 0.2829, 0.0792, 0.2983], ["O", "4e", 0.3516, 0.0585, 0.7859], ["O", "4e", 0.4903, 0.161, 0.5669]], "relaxed_in": "r²SCAN", "starting_structure": "a calculated one from the Materials Project"}, "ground_state": {"method": "r²SCAN", "program": "our DFT code", "energy_above_hull_meV_per_atom": 0, "magnetic_order": "none"}, "notes_on_the_results": {"notes": ["Charges from +2 to 0 were calculated, in a supercell of 112 atoms whose images lie 12.3 Å apart. There, at one mean-value k-point, away from Γ, VASP relaxed ten defect structures with PBEsol, and then, with r²SCAN, the best at each charge that the defect held. A relaxation stops, often at its first step in the second functional, once it is predicted to gain under 4 meV more in the first or 8 meV in the second, and that gain is counted. One that runs out of steps may have up to 50 meV left. The size correction (after Kumagai and Oba) uses a static permittivity of 8.4 to 11.0 by axis. Of three sites it is on the one that is lowest at a charge of +2, by 0.62 and 0.92 eV in PBEsol. Its other charges were started only there, and on another site its levels may differ. Of the eight sites that O has, only three were calculated.", "VASP then ran HSE06 on three of the defect's structures and on the perfect cell, with the atoms held. Those are the states that were stable in r²SCAN or might become so, and the hybrid hasn't tested any other charge. The valence-band top is the perfect cell's highest level, moved by r²SCAN's step from its k-point to the true top, and the gap of 4.9 eV is HSE06's by our DFT code.", "As the Fermi level rises through the gap, the defect's charge goes from +2 to 0. (+2/0) lies 2.84 eV above the valence-band top and 2.10 eV below the conduction-band bottom. It takes more than one electron at once (negative U), and there the charge +1 lies 0.62 eV higher. No negative state was found to be stable in the gap.", "Counting from the valence-band top, the study from r²SCAN's energies, in the same gap, has (+2/0) at 2.71 eV.", "At a charge of +2, its 2 nearest Ga (at first 1.85 Å away) move about 0.8 Å outwards. At a charge of 0, its 2 nearest Ga (at first 1.85 Å away) move about 0.3 Å inwards.", "No run was made at a negative charge, since the search stops where PBEsol shows no level of the defect's own for more electrons, so such a state isn't ruled out.", "HSE06 often makes so wide a gap too narrow, by a few tenths of an eV or, in the widest, by over 2 eV, so levels may lie further from one edge or both than is given, and one just inside the true gap may be missed."]}, "run_times": {"this_property": ["Our DFT code, r²SCAN single point (56 atoms, 12 k-points): 14 s on 16 vCPUs (AMD EPYC).", "Our DFT code, HSE06 single point (56 atoms, 8 k-points): 3.0 min on 32 vCPUs (AMD EPYC).", "Our DFT code, r²SCAN single point with band energies (56 atoms, 30 k-points, bands at 4 k-points): 21 s on 16 vCPUs (AMD EPYC).", "Our DFT code, r²SCAN DFPT Γ-point phonons, permittivity and Born charges with their ground state (56 atoms, 12 k-points, further k-points of its own for the field's response): 7.0 min on 16 vCPUs (AMD EPYC).", "pydefect, finite-size charge corrections, 10 runs: 2 to 3 s each on 4 vCPUs, summing to 24 s.", "Its runs, timed or not, include those on the perfect crystal, and the semilocal search for the defect's structures."]}}